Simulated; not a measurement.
{"formula": "Sr2AgAu", "space_group": "Amm2", "property": "Bader charges", "method": {"name": "r²SCAN, with Bader's analysis of the density", "program": "our DFT code", "known_error": "In our tests on over 100 crystals, our DFT code's and VASP's mean charges of an element differed by 0.01 e in the median, and by about 0.3 e at most, in perchlorates, where our DFT code's match a calculation with all the electrons."}, "notes": ["A Bader charge is not an oxidation state: in a salt it's usually smaller, and in an alloy it also counts how the atoms share the space.", "Our own script averages the atoms' charges, and gives any maximum of the density on a bond between two like atoms of a non-metal or metalloid to those atoms.", "Electrons between the atoms, as in an electride, count as an atom's unless the density has a maximum there.", "The values leave out spin–orbit coupling."], "values": {"mean_charges_e": {"Sr": 1.32, "Ag": -1.14, "Au": -1.5}, "mean_basin_volumes_Å3": {"Sr": 22.2, "Ag": 37.0, "Au": 40.2}}, "structure": {"cell": {"a": 4.743, "b": 4.379, "c": 11.718}, "sites": [["Sr", "2a", 0, 0, 0], ["Sr", "2b", 0.5, 0, 0.2785], ["Ag", "2a", 0, 0, 0.7095], ["Au", "2b", 0.5, 0, 0.5655]], "relaxed_in": "r²SCAN", "starting_structure": "a calculated one from the Open Quantum Materials Database"}, "ground_state": {"method": "r²SCAN", "program": "our DFT code", "energy_above_hull_meV_per_atom": 0, "magnetic_order": "none"}, "run_times": {"this_property": ["Our DFT code, r²SCAN single point with Bader charges (4 atoms, 1,728 k-points): 79 s on 4 vCPUs (AMD EPYC)."]}}